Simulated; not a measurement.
{"formula": "Zn(N3)2", "space_group": "C2", "property": "Raman spectrum", "method": {"name": "harmonic modes at Γ, from force constants, Born charges and Raman tensors by perturbation theory in r²SCAN, with Placzek's formula for a powder's areas at 532 nm and 300 K, off resonance", "program": "The DFT code, with our own scripts for the modes, their symmetries and their areas", "known_error": "In our tests on 40 insulators, half of 110 measured Raman lines were met within 1.4%, and nine in ten within 7%; the line of largest area was the one that is measured strongest in 8 of 10 crystals (whose spectra we took from memory), and no efficiency was set against a measured one."}, "notes": ["Strongest means of largest area. Widths aren't calculated, and a narrow line may stand taller.", "Only a few kinds of bond are examined in naming a mode's motion, so it may also stretch others.", "Stability away from Γ wasn't calculated.", "The remaining notes are on the crystal's structure and ground state.", "r²SCAN makes azides too stable beside N₂. So an azide can seem stable though the real one would release energy by giving off N₂.", "The gap in r²SCAN is typically 20 to 30% too narrow, by our tests."], "structure": {"cell": {"a": 10.97, "b": 5.635, "c": 7.185, "beta": 117.37}, "sites": [["Zn", "4c", 0.1412, 0, 0.931], ["N", "2a", 0, 0.4399, 0], ["N", "2a", 0, 0.641, 0], ["N", "2a", 0, 0.8579, 0], ["N", "2b", 0, 0.1806, 0.5], ["N", "4c", 0.0848, 0.1899, 0.6738], ["N", "4c", 0.1555, 0.6727, 0.4965], ["N", "4c", 0.1875, 0.6871, 0.6706], ["N", "4c", 0.2191, 0.7072, 0.856]], "relaxed_in": "r²SCAN", "starting_structure": "a calculated one from the Materials Cloud three-dimensional crystals database, as copied in the data set Massive Atomic Diversity"}, "values": {"lines_allowed_by_symmetry": 39, "strongest_line_cm-1": 86, "strongest_line_percent_of_area": 21, "strongest_line_efficiency_1e-9_per_cm_per_sr": 280, "total_efficiency_1e-9_per_cm_per_sr": 1300, "lines": [{"frequency_cm-1": 54, "symmetry": "B", "area_percent_of_strongest": 30, "kinetic_energy_and_motion": "N 91%; shifts N₃ groups"}, {"frequency_cm-1": 72, "symmetry": "B", "area_percent_of_strongest": 33, "kinetic_energy_and_motion": "N 87%; shifts N₃ groups"}, {"frequency_cm-1": 86, "symmetry": "A", "area_percent_of_strongest": 100, "kinetic_energy_and_motion": "N 96%; shifts N₃ groups"}, {"frequency_cm-1": 98, "symmetry": "B", "area_percent_of_strongest": 34, "kinetic_energy_and_motion": "N 77%, Zn 23%"}, {"frequency_cm-1": 105, "symmetry": "A", "area_percent_of_strongest": 6, "kinetic_energy_and_motion": "N 76%, Zn 24%"}, {"frequency_cm-1": 119, "symmetry": "B", "area_percent_of_strongest": 8, "kinetic_energy_and_motion": "N 91%; shifts N₃ groups"}, {"frequency_cm-1": 131, "symmetry": "A", "area_percent_of_strongest": 15, "kinetic_energy_and_motion": "N 71%, Zn 29%"}, {"frequency_cm-1": 135, "symmetry": "B", "area_percent_of_strongest": 42, "kinetic_energy_and_motion": "N 75%, Zn 25%"}, {"frequency_cm-1": 150, "symmetry": "A", "area_percent_of_strongest": 9, "kinetic_energy_and_motion": "N 53%, Zn 47%"}, {"frequency_cm-1": 163, "symmetry": "A", "area_percent_of_strongest": 6, "kinetic_energy_and_motion": "Zn 55%, N 45%"}, {"frequency_cm-1": 166, "symmetry": "B", "area_percent_of_strongest": 14, "kinetic_energy_and_motion": "N 94%; turns N₃ groups"}, {"frequency_cm-1": 180, "symmetry": "B", "area_percent_of_strongest": 9, "kinetic_energy_and_motion": "N 58%, Zn 42%"}, {"frequency_cm-1": 184, "symmetry": "A", "area_percent_of_strongest": 20, "kinetic_energy_and_motion": "N 99%; turns N₃ groups"}, {"frequency_cm-1": 188, "symmetry": "B", "area_percent_of_strongest": 17, "kinetic_energy_and_motion": "N 95%; turns N₃ groups"}, {"frequency_cm-1": 225, "symmetry": "A", "area_percent_of_strongest": 19, "kinetic_energy_and_motion": "N 92%; shifts N₃ groups"}, {"frequency_cm-1": 231, "symmetry": "B", "area_percent_of_strongest": 8, "kinetic_energy_and_motion": "N 94%; turns N₃ groups"}, {"frequency_cm-1": 254, "symmetry": "A", "area_percent_of_strongest": 3, "kinetic_energy_and_motion": "N 70%, Zn 30%; shifts N₃ groups"}, {"frequency_cm-1": 279, "symmetry": "B", "area_percent_of_strongest": "<1", "kinetic_energy_and_motion": "N 56%, Zn 44%"}, {"frequency_cm-1": 290, "symmetry": "A", "area_percent_of_strongest": 2, "kinetic_energy_and_motion": "N 54%, Zn 46%"}, {"frequency_cm-1": 370, "symmetry": "B", "area_percent_of_strongest": 6, "kinetic_energy_and_motion": "N 86%; stretches Zn–N"}, {"frequency_cm-1": 422, "symmetry": "B", "area_percent_of_strongest": 2, "kinetic_energy_and_motion": "N 87%; stretches Zn–N"}, {"frequency_cm-1": 423, "symmetry": "A", "area_percent_of_strongest": 1, "kinetic_energy_and_motion": "N 89%; stretches Zn–N"}, {"frequency_cm-1": 459, "symmetry": "B", "area_percent_of_strongest": "<1", "kinetic_energy_and_motion": "N 99%; stretches Zn–N"}, {"frequency_cm-1": 598, "symmetry": "B", "area_percent_of_strongest": "<1", "kinetic_energy_and_motion": "N 100%; bends N₃ groups"}, {"frequency_cm-1": 599, "symmetry": "B", "area_percent_of_strongest": "<1", "kinetic_energy_and_motion": "N 100%; bends N₃ groups"}, {"frequency_cm-1": 599, "symmetry": "A", "area_percent_of_strongest": "<1", "kinetic_energy_and_motion": "N 100%; bends N₃ groups"}, {"frequency_cm-1": 616, "symmetry": "B", "area_percent_of_strongest": "<1", "kinetic_energy_and_motion": "N 100%; turns N₃ groups"}, {"frequency_cm-1": 639, "symmetry": "A", "area_percent_of_strongest": 1, "kinetic_energy_and_motion": "N 100%; bends N₃ groups"}, {"frequency_cm-1": 707, "symmetry": "B", "area_percent_of_strongest": 1, "kinetic_energy_and_motion": "N 99%; bends N₃ groups"}, {"frequency_cm-1": 713, "symmetry": "A", "area_percent_of_strongest": "<1", "kinetic_energy_and_motion": "N 99%; bends N₃ groups"}, {"frequency_cm-1": 721, "symmetry": "B", "area_percent_of_strongest": "<1", "kinetic_energy_and_motion": "N 99%; bends N₃ groups"}, {"frequency_cm-1": 1309, "symmetry": "A", "area_percent_of_strongest": 15, "kinetic_energy_and_motion": "N 100%; stretches N–N"}, {"frequency_cm-1": 1326, "symmetry": "B", "area_percent_of_strongest": 1, "kinetic_energy_and_motion": "N 100%; stretches N–N"}, {"frequency_cm-1": 1333, "symmetry": "A", "area_percent_of_strongest": 21, "kinetic_energy_and_motion": "N 100%; stretches N–N symmetrically"}, {"frequency_cm-1": 1452, "symmetry": "A", "area_percent_of_strongest": 23, "kinetic_energy_and_motion": "N 100%; stretches N–N symmetrically"}, {"frequency_cm-1": 2179, "symmetry": "B", "area_percent_of_strongest": "<1", "kinetic_energy_and_motion": "N 100%; stretches N–N antisymmetrically"}, {"frequency_cm-1": 2208, "symmetry": "A", "area_percent_of_strongest": 13, "kinetic_energy_and_motion": "N 100%; stretches N–N antisymmetrically"}, {"frequency_cm-1": 2223, "symmetry": "B", "area_percent_of_strongest": 2, "kinetic_energy_and_motion": "N 100%; stretches N–N antisymmetrically"}, {"frequency_cm-1": 2230, "symmetry": "A", "area_percent_of_strongest": 17, "kinetic_energy_and_motion": "N 100%; stretches N–N antisymmetrically"}], "optical_modes_by_where_symmetry_allows_them": {"Raman and infrared": "18A + 21B"}, "mean_electronic_permittivity": 2.92}, "ground_state": {"method": "r²SCAN", "program": "dft", "energy_above_hull_meV_per_atom": 415, "magnetic_order": "none"}, "notes_on_the_results": {"notes": ["For the three strongest lines, the sites with at least 15% of the kinetic energy are: N6 (69%) and N7 (24%) in the A line at 86 cm⁻¹; N6 (36%), Zn (25%) and N1 (19%) in the B line at 135 cm⁻¹; N6 (24%), Zn (23%), N1 (16%) and N5 (16%) in the B line at 98 cm⁻¹. An element's sites are numbered in the structure's order.", "Polar modes are given at their transverse frequencies, with only the Raman area that is scattered within about 15 cm⁻¹ of those. Their longitudinal and oblique waves scatter at other frequencies, up to 2290 cm⁻¹, and are left out of the lines, the total and the shares."]}, "run_times": {"this_property": ["r²SCAN DFPT Γ-point phonons, permittivity and Born charges with their ground state (14 atoms, 48 k-points, further k-points of its own for the field's response): 36 s on 16 vCPUs (AMD EPYC).", "r²SCAN DFPT Raman tensors and χ⁽²⁾ with their ground state (14 atoms, 3×3×3 k-mesh, 48-point k-mesh for the density and further k-points of its own for the field's response): 52 s on 16 vCPUs (AMD EPYC).", "Together these used 23 vCPU-minutes."]}}